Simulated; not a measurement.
{"formula": "KLaS2", "space_group": "R-3m", "property": "Seebeck coefficient against doping and temperature", "of": {"carriers": "electrons"}, "method": {"name": "Boltzmann equation at a constant relaxation time, on r²SCAN's bands with spin–orbit coupling and without rVV10", "program": "The DFT code and BoltzTraP2 26.3.1", "known_error": "In our only tests with gaps over 1 eV in r²SCAN, on three oxides and TiCoSb, whose gaps reach 2.2 eV, it fell short of all 14 measured coefficients, typically by a third."}, "notes": ["BoltzTraP2 interpolated the bands from 196 k-points that symmetry leaves distinct, and misses further points near the edges by about 2 meV.", "Each mass is that of one parabolic band with as many electrons and the same conductivity or Seebeck coefficient.", "The values without an axis are for grains of all orientations side by side.", "While one sign of carrier conducts, the coefficient depends on how the relaxation time changes with energy, and not on its length. The second set of values has scattering in proportion to the density of states, which in doped crystals missed measurements by more, nearly always falling short, and sometimes had the wrong sign.", "The highest power factor is sought among the dopings of 10¹⁷ to 10²¹ per cm³ that give the coefficient the carriers' own sign, and leave the Fermi level within 0.5 eV of the gap.", "Doping only moves the Fermi level in the static crystal's bands, which is crude at 10²¹ per cm³. Phonon drag and polarons are left out, and whether the crystal can be so doped or so heated isn't calculated.", "The remaining notes are on the crystal's structure and ground state.", "The gap in r²SCAN+rVV10 is typically 20 to 30% too narrow, by our tests."], "structure": {"cell": {"a": 4.273, "c": 21.747}, "sites": [["K", "3a", 0, 0, 0], ["La", "3b", 0, 0, 0.5], ["S", "6c", 0, 0, 0.2374]], "relaxed_in": "r²SCAN+rVV10", "starting_structure": "a measured one from the Crystallography Open Database"}, "values": {"net_doping_per_cm3": [1e+18, 1e+19, 1e+20, 1e+21], "seebeck_coefficient_microvolt_per_K": {"300 K": [-557, -360, -174, -50], "600 K": [-648, -451, -257, -95], "900 K": [-701, -503, -307, -130]}, "seebeck_coefficient_with_scattering_by_density_of_states_microvolt_per_K": {"300 K": [-505, -310, -132, -26], "600 K": [-596, -398, -207, -54], "900 K": [-646, -448, -253, -80]}, "seebeck_coefficient_by_axis_microvolt_per_K": {"a": {"300 K": [-558, -360, -175, -51], "600 K": [-649, -451, -258, -97], "900 K": [-703, -505, -310, -133]}, "c": {"300 K": [-557, -360, -174, -49], "600 K": [-647, -449, -255, -92], "900 K": [-697, -499, -303, -122]}}, "conductivity_over_relaxation_time_1e18_per_ohm_m_s": {"300 K": [0.04, 0.4, 3.9, 35], "600 K": [0.038, 0.38, 3.7, 33], "900 K": [0.035, 0.35, 3.5, 31]}, "conductivity_over_relaxation_time_by_axis_1e18_per_ohm_m_s": {"a": {"300 K": [0.04, 0.4, 4.0, 35], "600 K": [0.038, 0.38, 3.8, 34], "900 K": [0.036, 0.36, 3.5, 32]}, "c": {"300 K": [0.039, 0.39, 3.9, 34], "600 K": [0.037, 0.37, 3.6, 32], "900 K": [0.034, 0.34, 3.4, 30]}}, "fermi_level_above_the_conduction_band_bottom_eV": {"300 K": [-0.1, -0.04, 0.03, 0.2], "600 K": [-0.26, -0.14, -0.01, 0.19], "900 K": [-0.44, -0.26, -0.08, 0.17]}, "conductivity_mass_in_electron_masses": {"300 K": [0.71, 0.71, 0.72, 0.81], "600 K": [0.75, 0.75, 0.76, 0.84], "900 K": [0.8, 0.81, 0.81, 0.9]}, "seebeck_mass_in_electron_masses": {"300 K": [1.6, 1.6, 1.6, 1.7], "600 K": [1.7, 1.7, 1.7, 1.7], "900 K": [1.7, 1.7, 1.7, 1.7]}, "highest_power_factor_over_relaxation_time_1e10_W_per_m_K2_s": {"300 K": 12, "600 K": 33, "900 K": 54}, "doping_at_that_power_factor_per_cm3": {"300 K": 2e+20, "600 K": 5e+20, "900 K": 7e+20}, "seebeck_coefficient_at_that_power_factor_microvolt_per_K": {"300 K": -134, "600 K": -139, "900 K": -153}, "gap_of_these_bands_eV": 2.95}, "ground_state": {"method": "r²SCAN+rVV10", "program": "dft", "energy_above_hull_meV_per_atom": 0, "magnetic_order": "none"}, "notes_on_the_results": {"notes": ["The bands have a gap of 2.95 eV, against a gap of 2.99 eV without spin–orbit coupling. r²SCAN puts empty f bands too low and filled ones too high, so these results would be unreliable if the narrow f bands of La lay near a band edge, which this calculation doesn't tell.", "Within 0.3 eV of their bottom, the conduction bands have minima at the zone-boundary point k = (0, 0.5, 1) (3 valleys). Here k is in the reciprocal axes of the conventional cell. Valleys with a barrier of under 15 meV between them count as one."]}, "run_times": {"this_property": ["r²SCAN single point, 2 runs (4 atoms): 4 s (108 k-points) and 5 s (392 k-points) on 4 vCPUs (AMD EPYC).", "r²SCAN single point with band energies, 2 runs (4 atoms, 108 k-points): 5 s (bands at 68 k-points) and 6 s (bands at 8 k-points) on 4 vCPUs (AMD EPYC).", "r²SCAN+SOC single point with band energies, 2 runs (4 atoms, 108 k-points): 16 s (bands at 39 k-points) and 19 s (bands at 48 k-points) on 4 vCPUs (Intel Xeon).", "r²SCAN+SOC single point with band energies (4 atoms, 108 k-points, bands at 149 k-points): 11 s on 16 vCPUs (Intel Xeon).", "BoltzTraP2, band interpolation and Boltzmann transport (4 atoms, 7 bands, 196 irreducible k-points): 6 s on 4 vCPUs (AMD EPYC).", "BoltzTraP2, band interpolation and search for valleys (4 atoms, 7 bands, 196 irreducible k-points): 3 s on 4 vCPUs (AMD EPYC).", "Together these used 7.2 vCPU-minutes."]}}